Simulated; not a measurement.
{"material": "amorphous SiO₂/largely crystalline HfO₂ with an oxide layer of 50% B and 50% Ra", "family": "dipole layers between amorphous silica and largely crystalline hafnia", "design": {"dopant": "Ra", "codopant": "B", "share": 50}, "added_cations_1e14_per_cm2": {"B": 3.63, "Ra": 3.63}, "method": "Learned potentials made this structure. NEP89 quenched the two films, and PET-MAD relaxed them, and then, with every mass set to 25 u, melted the middle of the stack at 5000 K, held it at 3200 K for 4.5 ps, cooled it to 1400 K in 9 ps and then to 100 K, and relaxed it. r²SCAN at 500 eV (PAW, Γ point, dipole correction) then relaxed it for up to 12 steps, towards 0.12 eV/Å. Atoms tagged 0 stayed where the potentials put them, and those tagged 2 moved as one body. The undoped stacks' and crystalline oxides' values were calculated beforehand in the DFT code, with the same PAW files. A threshold shift is the vacuum step of a blank, which is the same stack with a layer of HfO₂, less this stack's.", "check_against_measurements": "This method missed its check: for six elements, differences between mean shifts were 0.32 V off, where 0.25 was allowed and predicting no change gives 0.44. That supports a large change's direction, and not its size. The other quantities are unchecked. No measured shift was compared for B. No measured shift was compared for Ra.", "limits": "There is no silicon channel, gate metal or fixed charge, and the layer was put at the interface by hand. The potentials have no explicit long-range electrostatics. PET-MAD's energies favour large dipoles more than r²SCAN's do, so it probably exaggerates differences between layers. The slab's free faces can set its gap. The melt's height is fixed by an assumed volume for each oxide, which the added thickness mostly repeats.", "note": "This is one small glass. Its step scatters from glass to glass by 0.6 to 1.2 V, depending on the layer, so only the mean of many is a prediction. A state's shares are as the DFT code divides it among the atoms, and another division would give other shares.", "zero_of_the_shifts": "The blank only adds HfO₂ to HfO₂, which should shift nothing, yet its vacuum step lies 0.26 ± 0.05 V from that of the stack with no layer, for an unknown cause. So the zero of these shifts is unsure by about that much, and those from the blank were mostly more negative than the measured ones.", "threshold_shift_of_all_cells_V": {"mean": -0.933, "standard_error": 0.08, "cells": 128, "mean_from_the_stack_with_no_layer": -0.669}, "r2SCAN": {"vacuum_step_hafnia_less_silica_eV": -0.593, "slab_gap_eV": 4.039, "highest_filled_state_shares": {"O": 0.95, "Si": 0.0, "Hf": 0.05, "Ra": 0.0, "B": 0.0}, "lowest_empty_state_shares": {"O": 0.59, "Si": 0.06, "Hf": 0.09, "Ra": 0.23, "B": 0.04}, "threshold_shift_V": -1.236, "largest_force_left_eV_per_angstrom": 0.321, "dopants": {"B": {"effective_coordination_number": 2.91, "oxygen_bond_angstrom": 1.363, "share_of_its_oxygens_on_Si": 0.33, "share_of_its_oxygens_on_Hf": 0.33}, "Ra": {"effective_coordination_number": 5.29, "oxygen_bond_angstrom": 2.778, "share_of_its_oxygens_on_Si": 0.28, "share_of_its_oxygens_on_Hf": 0.61}}, "Si_O_Si_bridges": 45, "oxygens_on_one_Si": 6, "O_O_bonds": 0}, "structure_from_the_learned_potentials": {"cell_angstrom": [10.5, 10.5, 29.0], "elements": "O O Si O O Si O O O O Si Si O Si O O Si Si Si O Si O O O Si Si O O O O Si Si O O O O Si O O O O O Si O Si Si O Si O O O O Si O O O O O O O O Si O Si Si Si O O Si O O O O O Hf O O O O O O Hf Hf Hf Hf O Hf Hf O O O O O O O Hf O Hf O O O O O O Hf O Hf Hf O O Hf O Hf O O O O O Hf Hf Hf O O Hf O O O Hf O O O Hf Hf O O Hf O O O O Hf Hf O O Ra O O Ra O B O O O O B O O Ra Ra B O B", "tags": "100111001101111001110010100101000110100000010100001100010110011111110101211221212111122111112222212112211222112221221111111122221112212212112222111111111111111111", "positions_angstrom": [[2.843, 6.085, 11.655], [4.109, 6.675, 7.246], [1.584, 4.051, 7.77], [6.48, 10.072, 11.938], [6.524, 3.944, 10.881], [2.716, 4.64, 10.78], [2.352, 7.379, 5.493], [8.678, 5.124, 7.387], [5.282, 2.637, 9.029], [8.804, 3.398, 9.472], [1.629, 8.667, 6.214], [9.408, 2.531, 10.722], [8.135, 7.112, 11.301], [1.528, 8.488, 9.443], [6.828, 2.851, 12.958], [1.655, 8.47, 7.84], [7.398, 9.168, 8.303], [3.822, 7.355, 11.194], [4.907, 10.258, 11.476], [5.399, 6.877, 11.276], [3.836, 0.393, 6.071], [2.869, 3.189, 7.302], [0.171, 5.628, 16.54], [0.127, 3.354, 7.605], [6.779, 6.78, 12.221], [7.943, 5.652, 6.023], [7.91, 9.407, 5.203], [0.082, 7.9, 10.024], [6.96, 10.434, 7.382], [2.952, 7.797, 9.889], [5.672, 6.67, 7.666], [6.789, 10.482, 5.762], [5.194, 10.15, 5.521], [2.853, 1.741, 9.799], [9.16, 9.431, 11.837], [5.534, 3.272, 6.428], [9.564, 7.925, 11.322], [0.074, 8.82, 5.726], [6.182, 8.06, 8.362], [6.534, 6.389, 6.335], [7.602, 4.289, 5.15], [2.514, 9.981, 5.819], [3.943, 3.288, 6.072], [4.914, 0.135, 9.932], [9.007, 8.393, 5.928], [3.053, 2.008, 12.698], [3.984, 0.674, 7.677], [2.973, 6.073, 6.24], [8.116, 2.613, 7.053], [3.692, 1.853, 5.318], [1.574, 9.986, 10.03], [1.716, 4.424, 9.472], [9.042, 3.619, 7.901], [3.614, 4.779, 5.418], [7.008, 1.477, 5.117], [4.059, 8.9, 11.922], [8.846, 6.849, 5.376], [0.182, 1.709, 10.07], [9.779, 3.372, 11.998], [8.65, 8.45, 7.527], [5.913, 5.393, 8.634], [4.266, 1.372, 9.075], [8.309, 1.36, 11.1], [7.951, 10.322, 11.191], [1.554, 1.017, 10.48], [5.547, 4.149, 9.616], [9.908, 7.22, 14.817], [4.136, 4.648, 10.105], [7.038, 2.917, 5.887], [7.805, 9.66, 9.738], [1.665, 5.462, 6.992], [1.775, 1.134, 12.108], [0.355, 6.066, 23.876], [8.975, 4.431, 18.229], [2.641, 4.443, 19.732], [7.995, 7.807, 21.868], [5.274, 0.812, 22.063], [7.524, 1.115, 14.465], [8.039, 2.555, 23.822], [3.951, 9.541, 20.186], [0.349, 2.566, 23.882], [5.2, 9.465, 18.395], [2.487, 7.862, 19.7], [10.438, 6.033, 18.622], [5.133, 6.172, 18.613], [0.348, 9.568, 23.883], [6.747, 4.306, 23.449], [7.779, 7.797, 19.73], [9.158, 9.473, 20.163], [3.864, 0.455, 18.016], [6.346, 4.724, 17.934], [6.576, 6.099, 20.079], [7.995, 4.304, 21.864], [8.039, 9.552, 23.828], [5.274, 4.312, 22.059], [1.497, 7.817, 23.454], [0.024, 0.814, 22.066], [2.661, 0.689, 19.648], [2.745, 7.823, 21.867], [3.413, 2.565, 20.082], [6.61, 9.664, 19.808], [7.995, 0.803, 21.87], [5.274, 7.815, 22.061], [9.135, 2.58, 20.193], [8.386, 0.681, 16.335], [0.022, 7.816, 22.067], [4.159, 2.562, 22.348], [6.745, 7.807, 23.452], [9.102, 7.682, 18.233], [6.489, 10.426, 16.955], [1.495, 0.816, 23.457], [8.044, 6.051, 23.822], [9.41, 2.561, 22.351], [6.555, 2.541, 19.611], [5.598, 2.56, 23.876], [2.79, 9.568, 23.827], [3.657, 4.826, 18.06], [0.997, 1.118, 18.522], [7.584, 4.329, 19.683], [10.344, 9.443, 18.441], [10.111, 2.593, 18.335], [9.772, 9.869, 16.486], [3.896, 7.871, 18.166], [7.614, 0.938, 19.907], [2.746, 4.314, 21.863], [2.795, 6.067, 23.818], [2.793, 2.57, 23.825], [9.412, 6.06, 22.35], [1.065, 7.8, 18.169], [9.554, 2.344, 16.392], [3.91, 6.125, 20.252], [9.408, 9.563, 22.354], [6.744, 0.807, 23.454], [6.402, 7.726, 18.049], [5.602, 6.06, 23.873], [4.162, 6.063, 22.345], [9.122, 6.076, 20.223], [0.024, 4.311, 22.065], [1.001, 4.002, 18.671], [1.398, 9.561, 19.891], [1.5, 4.314, 23.452], [4.158, 9.564, 22.352], [5.597, 9.56, 23.88], [2.745, 0.821, 21.87], [4.551, 2.747, 16.762], [1.401, 6.12, 20.017], [6.653, 7.606, 13.586], [0.404, 3.129, 14.188], [6.77, 3.197, 15.34], [6.775, 3.996, 12.222], [2.754, 3.474, 11.953], [0.051, 7.234, 12.423], [8.795, 0.839, 18.337], [2.997, 2.226, 14.269], [7.032, 2.422, 14.268], [6.951, 5.232, 12.806], [4.356, 1.025, 12.353], [7.681, 5.624, 15.878], [5.577, 9.585, 14.61], [0.292, 6.277, 15.424], [1.079, 5.978, 14.269], [0.16, 6.88, 13.682]]}, "structure_after_r2SCAN": {"cell_angstrom": [10.5, 10.5, 29.0], "elements": "O O Si O O Si O O O O Si Si O Si O O Si Si Si O Si O O O Si Si O O O O Si Si O O O O Si O O O O O Si O Si Si O Si O O O O Si O O O O O O O O Si O Si Si Si O O Si O O O O O Hf O O O O O O Hf Hf Hf Hf O Hf Hf O O O O O O O Hf O Hf O O O O O O Hf O Hf Hf O O Hf O Hf O O O O O Hf Hf Hf O O Hf O O O Hf O O O Hf Hf O O Hf O O O O Hf Hf O O Ra O O Ra O B O O O O B O O Ra Ra B O B", "tags": "100111001101111001110010100101000110100000010100001100010110011111110101211221212111122111112222212112211222112221221111111122221112212212112222111111111111111111", "positions_angstrom": [[2.823, 6.099, 11.662], [4.109, 6.675, 7.246], [1.584, 4.051, 7.77], [6.394, 10.08, 11.949], [6.552, 4.036, 10.754], [2.692, 4.66, 10.773], [2.352, 7.379, 5.493], [8.678, 5.124, 7.387], [5.203, 2.621, 9.037], [8.774, 3.405, 9.459], [1.629, 8.667, 6.214], [9.302, 2.548, 10.748], [8.066, 7.158, 11.231], [1.475, 8.526, 9.44], [6.347, 2.953, 12.803], [1.655, 8.47, 7.84], [7.398, 9.168, 8.303], [3.766, 7.406, 11.22], [4.804, 10.289, 11.581], [5.347, 6.946, 11.228], [3.836, 0.393, 6.071], [2.869, 3.189, 7.302], [-0.541, 6.421, 16.628], [0.127, 3.354, 7.605], [6.723, 6.838, 12.163], [7.943, 5.652, 6.023], [7.91, 9.407, 5.203], [0.014, 7.946, 9.974], [6.96, 10.434, 7.382], [2.884, 7.845, 9.925], [5.672, 6.67, 7.666], [6.789, 10.482, 5.762], [5.194, 10.15, 5.521], [2.738, 1.766, 9.746], [9.086, 9.46, 11.827], [5.534, 3.272, 6.428], [9.494, 7.968, 11.269], [0.074, 8.82, 5.726], [6.182, 8.06, 8.362], [6.534, 6.389, 6.335], [7.602, 4.289, 5.15], [2.514, 9.981, 5.819], [3.943, 3.288, 6.072], [4.759, 0.156, 10.025], [9.007, 8.393, 5.928], [2.927, 2.053, 12.75], [3.984, 0.674, 7.677], [2.973, 6.073, 6.24], [8.116, 2.613, 7.053], [3.692, 1.853, 5.318], [1.493, 10.024, 10.016], [1.699, 4.449, 9.455], [9.042, 3.619, 7.901], [3.614, 4.779, 5.418], [7.008, 1.477, 5.117], [3.975, 8.908, 12.01], [8.846, 6.849, 5.376], [0.084, 1.731, 10.12], [9.599, 3.412, 12.031], [8.65, 8.45, 7.527], [5.913, 5.393, 8.634], [4.174, 1.364, 9.1], [8.188, 1.386, 11.108], [7.851, 10.34, 11.204], [1.47, 1.048, 10.494], [5.493, 4.145, 9.566], [9.723, 7.8, 14.629], [4.109, 4.682, 10.084], [7.038, 2.917, 5.887], [7.756, 9.681, 9.739], [1.665, 5.462, 6.992], [1.691, 1.158, 12.112], [-0.596, 7.052, 23.816], [8.129, 5.38, 18.203], [1.801, 5.406, 19.66], [7.044, 8.794, 21.807], [4.324, 1.798, 22.002], [7.019, 1.274, 14.34], [7.088, 3.542, 23.762], [3.029, 10.512, 20.137], [-0.602, 3.553, 23.821], [4.279, 10.446, 18.344], [1.598, 8.831, 19.632], [9.556, 7.024, 18.606], [4.26, 7.117, 18.48], [-0.603, 10.555, 23.822], [5.796, 5.293, 23.389], [6.853, 8.783, 19.654], [8.22, 10.464, 20.112], [2.925, 1.426, 18.004], [5.551, 5.716, 17.757], [5.659, 7.06, 19.967], [7.044, 5.291, 21.804], [7.088, 10.539, 23.768], [4.323, 5.298, 21.999], [0.546, 8.804, 23.393], [-0.927, 1.8, 22.005], [1.748, 1.667, 19.608], [1.794, 8.81, 21.806], [2.546, 3.531, 20.058], [5.672, 10.632, 19.775], [7.044, 1.79, 21.809], [4.323, 8.801, 22.001], [8.195, 3.56, 20.158], [7.47, 1.707, 16.344], [-0.929, 8.803, 22.006], [3.208, 3.549, 22.288], [5.794, 8.794, 23.392], [8.222, 8.665, 18.208], [5.6, 11.47, 17.019], [0.544, 1.803, 23.396], [7.093, 7.038, 23.762], [8.459, 3.548, 22.291], [5.653, 3.515, 19.481], [4.647, 3.546, 23.816], [1.839, 10.555, 23.767], [2.821, 5.735, 17.984], [0.111, 2.069, 18.46], [6.686, 5.305, 19.595], [9.446, 10.423, 18.396], [9.242, 3.554, 18.34], [8.866, 10.852, 16.463], [3.0, 8.826, 18.098], [6.693, 1.896, 19.84], [1.795, 5.301, 21.803], [1.844, 7.053, 23.757], [1.842, 3.556, 23.765], [8.461, 7.047, 22.29], [0.174, 8.775, 18.114], [8.76, 3.344, 16.364], [3.035, 7.107, 20.165], [8.457, 10.55, 22.294], [5.793, 1.793, 23.394], [5.504, 8.738, 17.947], [4.651, 7.047, 23.813], [3.211, 7.05, 22.285], [8.192, 7.048, 20.17], [-0.927, 5.298, 22.005], [0.118, 4.919, 18.759], [0.488, 10.53, 19.841], [0.549, 5.301, 23.391], [3.207, 10.55, 22.292], [4.646, 10.546, 23.82], [1.794, 1.807, 21.81], [3.986, 3.522, 16.813], [0.525, 7.096, 19.953], [6.621, 7.606, 13.556], [0.146, 3.113, 14.265], [6.28, 3.308, 15.198], [6.6, 4.081, 12.102], [2.715, 3.482, 11.91], [-0.018, 7.233, 12.351], [7.95, 1.815, 18.333], [2.77, 2.38, 14.288], [6.51, 2.532, 14.096], [6.868, 5.274, 12.717], [4.231, 1.03, 12.482], [7.248, 5.797, 15.662], [5.63, 9.57, 14.803], [-0.195, 6.818, 15.452], [0.609, 6.145, 14.457], [-0.041, 7.109, 13.658]]}, "run_times": ["melt and quench of 2 cells with the learned potential PET-MAD, 64 runs (162 atoms): 3,363 to 5,382 s each on 4 vCPUs (AMD EPYC).", "r²SCAN relaxation, 128 runs (162 atoms): 277 to 1,927 s each on 16 vCPUs (AMD EPYC, Intel Xeon).", "HSE06 single point, 4 runs (162 atoms): 402 to 919 s each on 16 vCPUs (AMD EPYC, Intel Xeon)."]}